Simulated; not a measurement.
{"formula": "La4Pt3Si", "space_group": "Pmm2", "property": "electric field gradients and quadrupole couplings", "method": {"name": "r²SCAN", "program": "dft", "known_error": "These runs use's own PAW data, which differ from the ground state's."}, "notes": ["The gradients are for atoms at rest. Vzz is the tensor's principal value of largest size. A coupling is the size of eQVzz/h, for the isotope's tabulated quadrupole moment Q (Stone, IAEA, INDC(NDS)-0833, 2021). A site's number counts its element's sites in the structure's order.", "Spin–orbit coupling is left out, which can move the gradients at and beside Pt. In our tests it moved some heavy elements' by next to nothing, and Bi's in Bi₂Se₃ by over half."], "caution": "Some of these results are doubtful; see the notes after them.", "structure": {"cell": {"a": 4.147, "b": 4.379, "c": 11.318}, "sites": [["La", "1a", 0, 0, 0], ["La", "1b", 0, 0.5, 0.2766], ["La", "1c", 0.5, 0, 0.5001], ["La", "1d", 0.5, 0.5, 0.7701], ["Pt", "1a", 0, 0, 0.7298], ["Pt", "1b", 0, 0.5, 0.5477], ["Pt", "1c", 0.5, 0, 0.2135], ["Si", "1d", 0.5, 0.5, 0.0672]], "relaxed_in": "r²SCAN", "starting_structure": "a calculated one from the Alexandria database"}, "values": {"sites": {"La1": {"Vzz_1e21_V_per_m2": 4.93, "asymmetry": 0.32, "isotope": "139La", "quadrupole_coupling_size_MHz": 24.6, "highest_NQR_line_MHz": 5.21}, "La2": {"Vzz_1e21_V_per_m2": -4.89, "asymmetry": 0.86, "isotope": "139La", "quadrupole_coupling_size_MHz": 24.3, "highest_NQR_line_MHz": 4.8}, "La3": {"Vzz_1e21_V_per_m2": -4.03, "asymmetry": 0.08, "isotope": "139La", "quadrupole_coupling_size_MHz": 20.1, "highest_NQR_line_MHz": 4.3}, "La4": {"Vzz_1e21_V_per_m2": -3.52, "asymmetry": 0.95, "isotope": "139La", "quadrupole_coupling_size_MHz": 17.5, "highest_NQR_line_MHz": 3.4}, "Pt1": {"Vzz_1e21_V_per_m2": 16.0, "asymmetry": 0.8, "Vzz_axis": "along a"}, "Pt2": {"Vzz_1e21_V_per_m2": 16.6, "asymmetry": 0.12, "Vzz_axis": "along a"}, "Pt3": {"Vzz_1e21_V_per_m2": 37.2, "asymmetry": 0.06, "Vzz_axis": "along a"}, "Si": {"Vzz_1e21_V_per_m2": -2.73, "asymmetry": 0.4}}}, "ground_state": {"method": "r²SCAN", "program": "dft", "energy_above_hull_meV_per_atom": 24, "magnetic_order": "none"}, "notes_on_the_results": {"notes": ["By Löwdin's projections in the DFT code, Pt1's d orbitals hold 9.01 electrons, and dxy + dx²−y² − (dxz + dyz)/2 − dz² is −0.01, with z along the axis of Vzz; Pt2's d orbitals hold 9.02 electrons, and dxy + dx²−y² − (dxz + dyz)/2 − dz² is −0.01, with z along the axis of Vzz; Pt3's d orbitals hold 8.96 electrons, and dxy + dx²−y² − (dxz + dyz)/2 − dz² is −0.04, with z along the axis of Vzz. These counts move charge from anions to cations, so they compare only between sites with like neighbours, and to about 0.03 electron. A positive imbalance makes Vzz more positive, but uneven p orbitals, which aren't counted, often outweigh it.", "The gradient at Pt1, Pt2 and Pt3 is what is left of large parts that cancel.", "At La1, La2, La3, La4 and Si, a coarser mesh of k-points may change the gradient by up to a quarter, or by 0.04 × 10²¹ V/m² where it is small.", "We haven't compared a gradient at Pt1, Pt2 and Pt3 with measurement, so the known error doesn't cover it.", "Where the asymmetry is near 1, Vzz's sign and axis say little."]}, "run_times": {"this_property": ["r²SCAN single point with electric field gradients (8 atoms, 1,820 k-points): 6.5 min on 4 vCPUs (Intel Xeon).", "r²SCAN single point with electric field gradients on a coarser k-mesh as a check (8 atoms, 880 k-points): 72 s on 4 vCPUs (AMD EPYC).", "r²SCAN single point (8 atoms, 432 k-points): 59 s on 4 vCPUs (AMD EPYC).", "Together these used 35 vCPU-minutes."]}}